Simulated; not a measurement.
{"material": "amorphous As₄₉Ga₉Se₃₁.₉Te₁₀.₁", "family": "chalcogenide glasses", "design": {"Ge": 0, "As": 49, "Sb": 0, "Si": 0, "Ga": 9, "chalcogens": {"Se": 76, "Te": 24}}, "nominal_atomic_percent": {"As": 49, "Ga": 9, "Se": 31.92, "Te": 10.08}, "method": "A learned potential (a NEP fitted to r²SCAN-D3) cooled 16 melts of about 400 atoms from 1400 K at 0.5 K/ps in LAMMPS. The melts were cooled under 0.1 GPa, which was then released. The densities and neighbours are the potential's, at 300 K, over the 16 that stayed amorphous. The mean coordination counts an atom's neighbours, which lie within 1.18 times the sum of the covalent radii. The neighbours are counted in the same way. The rest are means over small cells, which the potential quenched faster. r²SCAN-D3 in the DFT code relaxed the atoms without spin, in a cell whose volume the potential had set, and HSE06 was run on the result. A gap lies between a cell's highest filled and lowest empty levels at Γ. The gap without tail states leaves about four orbitals per hundred atoms out of each band. The formation energy is from the elements' crystals, with no correction. The quench is many orders of magnitude faster than any real melt's, and the glass has no hydrogen or pores, so a deposited film may be denser or lighter. This composition may crystallise or unmix when it is really melted. In tests r²SCAN-D3 lowered the potential's resting cells by 20 to 75 meV/atom, so the potential's structures are approximate.", "check_against_measurements": {"summary": "This method's density was compared with 44 bulk chalcogenide glasses. It was 5% low on average and 12% low at worst, and a change between any two was off by 4.4% (root mean square). Between like glasses of one series it did no better than keeping the volume of an atom constant. The error follows the composition, for a reason that is unchecked. Ge–As–Se glasses with at most 25% Ge and at least 60% Se were 6 to 10% too light and GeS₂ 12%, while selenides with 33 to 40% Ge were within 2%, glasses with Ga within about 3%, and tellurides 0 to 5% too light. The number density is the same quantity over the known mean mass, so it has the same errors. No deposited film was compared, and nor was any gap, formation energy or coordination number.", "properties": {"density": {"bar": "met", "least_change_taken_as_resolved": "13%"}, "number density": {"bar": "met", "least_change_taken_as_resolved": "13%"}}}, "density_g_per_cm3": {"mean": 4.654, "standard_error": 0.008}, "atoms_per_nm3": {"mean": 34.581, "standard_error": 0.055}, "mean_coordination": {"mean": 2.744, "standard_error": 0.003}, "formation_energy_ev_per_atom": {"mean": -0.063, "standard_error": 0.003}, "r2scan_gap_ev": {"mean": 0.494, "standard_error": 0.062}, "r2scan_gap_without_tail_states_ev": {"mean": 1.283, "standard_error": 0.033}, "hse06_gap_ev": {"mean": 0.784, "standard_error": 0.099}, "hse06_gap_without_tail_states_ev": {"mean": 1.693, "standard_error": 0.039}, "each_glass_density_g_per_cm3": [4.681, 4.622, 4.69, 4.617, 4.638, 4.632, 4.715, 4.637, 4.644, 4.627, 4.617, 4.685, 4.652, 4.68, 4.686, 4.648], "neighbours": {"As": {"As": {"number": 1.915, "distance_angstrom": 2.511}, "Ga": {"number": 0.034, "distance_angstrom": 2.494}, "Se": {"number": 0.745, "distance_angstrom": 2.426}, "Te": {"number": 0.34, "distance_angstrom": 2.662}}, "Ga": {"As": {"number": 0.186, "distance_angstrom": 2.494}, "Se": {"number": 3.469, "distance_angstrom": 2.436}, "Te": {"number": 0.344, "distance_angstrom": 2.646}}, "Se": {"As": {"number": 1.143, "distance_angstrom": 2.426}, "Ga": {"number": 0.978, "distance_angstrom": 2.436}, "Te": {"number": 0.015, "distance_angstrom": 2.626}}, "Te": {"As": {"number": 1.654, "distance_angstrom": 2.662}, "Ga": {"number": 0.307, "distance_angstrom": 2.646}, "Se": {"number": 0.047, "distance_angstrom": 2.626}, "Te": {"number": 0.133, "distance_angstrom": 2.909}}}, "small_cells": {"asked": 6, "relaxed": 6, "with_hse06": 6, "whose_relaxation_ended_early": 0, "with_crystalline_order": 0}, "run_times": ["a learned potential's quench at 0.5 K/ps in LAMMPS, 4 melts to a run, 4 runs (400 atoms): 6,411 to 8,800 s each on 4 vCPUs (AMD EPYC).", "a learned potential's quench of 6 small cells in LAMMPS (79 atoms): 383 s on 4 vCPUs (AMD EPYC).", "r²SCAN-D3 relaxation, 6 runs (79 to 82 atoms): 148 to 350 s each on 16 vCPUs (AMD EPYC, Intel Xeon).", "r²SCAN-D3 single point, 6 runs (79 to 82 atoms): 12 to 20 s each on 16 vCPUs (AMD EPYC, Intel Xeon).", "HSE06 single point, 6 runs (79 to 82 atoms): 52 to 94 s each on 16 vCPUs (AMD EPYC, Intel Xeon)."]}